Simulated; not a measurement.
{"formula": "Tl2GeTeO6", "space_group": "R3", "property": "orbital make-up of the electronic states", "method": {"name": "r²SCAN+rVV10, with Löwdin's projections of the states", "program": "our DFT code", "known_error": "In our tests on 61 crystals, our DFT code and VASP agreed within 0.05 eV on a centre and 1 point on a share nine times in ten, but another choice of orbitals often changes a share by 10 to 60% of itself, and typically moves a centre by 0.1 eV, or by 0.3 for an early metal's d and 0.7 for a metal's p."}, "notes": ["Our DFT code projects the states on free atoms' orbitals, made orthogonal by Löwdin's method, and our own script averages over energy, so counts and shares are approximate.", "A shell's centre is the mean energy of the middle 80% of its filled states, over all its element's atoms, and its marks are the means around their 10% and 90% points. Its count includes its share of the bonds, so a formally empty shell has one too.", "What a shell has below the lowest energy that is counted, as in the 2s bands of N, O and F, is left out, so its count can be short.", "Energies are from the valence-band top, and states are counted down to −12 eV, or −17 for Tl 6s, Ge 4s and Te 5s. A shell may have gaps between its marks, so its centre is a mean and needn't be a level. Weight in a distant band can pull a mark far out, and the centre too.", "The shares of the highest filled and the lowest empty state are means over any states that are degenerate with them. Those within 0.3 eV can differ, since a flatter band nearby can outweigh that state.", "The rest of the states lies in shells that aren't named, such as most elements' outer s, or in no orbital, as between the atoms.", "These states are calculated without spin–orbit coupling, which would split Te 5p and Tl 6p.", "The remaining notes are on the crystal's structure and ground state.", "The gap in r²SCAN+rVV10 is typically 20 to 30% too narrow, by our tests.", "With spin–orbit coupling a gap in r²SCAN+rVV10 is usually too narrow, so it needn't be nearer the real one than the gap without."], "values": {"filled_shells": {"Tl 6s": {"electrons_per_atom": 1.7, "centre_eV": -3.42, "lower_mark_eV": -6.6, "upper_mark_eV": -0.7}, "Tl 6p": {"electrons_per_atom": 0.7, "centre_eV": -3.34, "lower_mark_eV": -6.4, "upper_mark_eV": -1.2}, "Ge 4s": {"electrons_per_atom": 0.6, "centre_eV": -8.69, "lower_mark_eV": -11.3, "upper_mark_eV": -7.2}, "Ge 4p": {"electrons_per_atom": 1.0, "centre_eV": -5.59, "lower_mark_eV": -7.3, "upper_mark_eV": -3.7}, "Te 5s": {"electrons_per_atom": 0.8, "centre_eV": -10.75, "lower_mark_eV": -11.5, "upper_mark_eV": -8.4}, "Te 5p": {"electrons_per_atom": 1.3, "centre_eV": -6.37, "lower_mark_eV": -7.3, "upper_mark_eV": -4.5}, "O 2p": {"electrons_per_atom": 5.0, "centre_eV": -3.69, "lower_mark_eV": -7.4, "upper_mark_eV": -1.9}}, "shares_within_0.3_eV_of_the_valence_band_top_percent": {"Tl 6s": 59, "O 2p": 32, "Tl 6p": 3, "Ge 4p": 1, "Te 5p": 1, "the rest": 4}, "shares_within_0.3_eV_of_the_conduction_band_bottom_percent": {"Tl 6p": 47, "O 2p": 24, "Te 5s": 13, "Tl 6s": 2, "Ge 4s": 2, "the rest": 11}, "shares_of_the_highest_filled_state_percent": {"Tl 6s": 61, "O 2p": 31, "Ge 4p": 2, "Te 5p": 1, "Tl 6p": 1, "the rest": 4}, "shares_of_the_lowest_empty_state_percent": {"O 2p": 36, "Te 5s": 26, "Tl 6p": 18, "Ge 4s": 7, "the rest": 14}}, "structure": {"cell": {"a": 5.097, "c": 21.817}, "sites": [["Tl", "3a", 0, 0, 0], ["Tl", "3a", 0, 0, 0.2436], ["Ge", "3a", 0, 0, 0.4551], ["Te", "3a", 0, 0, 0.7884], ["O", "9b", 0.0045, 0.6209, 0.1709], ["O", "9b", 0.0044, 0.3836, 0.0725]], "relaxed_in": "r²SCAN+rVV10", "starting_structure": "a calculated one, made by putting other elements into a structure from the Materials Project or the Crystallography Open Database and relaxing it with the learned potential PET-OMat"}, "ground_state": {"method": "r²SCAN+rVV10", "program": "our DFT code", "energy_above_hull_meV_per_atom": 0, "magnetic_order": "none"}, "run_times": {"this_property": ["Our DFT code, r²SCAN+rVV10 single point with density of states (10 atoms, 6×6×6 k-mesh, 13×13×13 k-mesh for the density of states): 75 s on 16 vCPUs (Intel Xeon)."]}}